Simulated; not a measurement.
{"series": "Mo in conducting nitrides, on a metal's site", "what_changes": "the host", "about": "These values are gathered from the members' own records, and the series may have further members that aren't given here. A pair of members is compared in the methods that have both. The methods disagree on it if two put it in opposite orders, each by more than any stated margin, and it's otherwise too close to tell if one is within that margin. Signs are counted likewise. A percentage is null where the mean size is within the margin. Agreement between methods doesn't show that they're right.", "quantities": [{"quantity": "the solution energy from the guest's element, with the replaced atom going to its own pure element, in eV", "methods_and_checks": ["Calculated in the DFT code at 0 K, at r²SCAN's structures, which began from a learned potential's search. The other methods are single points. These solution energies haven't been checked against measurements."], "members": [{"member": "TiN (Ti site)", "r²SCAN": 3.24, "PBEsol": 3.01, "RPBE": 2.95, "optB86b-vdW": 3.03}, {"member": "Ti₂AlN (Al site)", "r²SCAN": 1.29, "PBEsol": 1.44, "RPBE": 1.33, "optB86b-vdW": 1.4}, {"member": "Ti₂AlN (Ti site)", "r²SCAN": 1.65, "PBEsol": 1.56, "RPBE": 1.52, "optB86b-vdW": 1.57}, {"member": "Ti₂N (Ti site)", "r²SCAN": 1.37, "PBEsol": 1.25, "RPBE": 1.24, "optB86b-vdW": 1.26}, {"member": "ordered TiAlN₂ (Al site)", "r²SCAN": 1.18, "PBEsol": 0.88, "RPBE": 0.97, "optB86b-vdW": 0.99}, {"member": "ordered TiAlN₂ (Ti site)", "r²SCAN": 2.97, "PBEsol": 2.69, "RPBE": 2.64, "optB86b-vdW": 2.76}, {"member": "ordered Ti₂CN (Ti site)", "r²SCAN": 2.52, "PBEsol": 2.27, "RPBE": 2.22, "optB86b-vdW": 2.33}, {"member": "V₂N (V site)", "r²SCAN": 1.22, "PBEsol": 1.1, "RPBE": 1.06, "optB86b-vdW": 1.09}, {"member": "hexagonal VN (V site)", "r²SCAN": 1.29, "PBEsol": 1.19, "RPBE": 1.14, "optB86b-vdW": 1.19}, {"member": "ZrN (Zr site)", "r²SCAN": 3.21, "PBEsol": 3.2, "RPBE": 3.06, "optB86b-vdW": 3.16}, {"member": "Nb₂N (Nb site)", "r²SCAN": 1.1, "PBEsol": 0.99, "RPBE": 0.99, "optB86b-vdW": 0.99}, {"member": "Nb₄N₃ (Nb site)", "r²SCAN": 1.18, "PBEsol": 1.01, "RPBE": 1.05, "optB86b-vdW": 1.03}, {"member": "hexagonal NbN (Nb site)", "r²SCAN": 1.32, "PBEsol": 1.24, "RPBE": 1.23, "optB86b-vdW": 1.25}, {"member": "HfN (Hf site)", "r²SCAN": 2.71, "PBEsol": 2.85, "RPBE": 2.61, "optB86b-vdW": 2.75}, {"member": "Ta₂N (Ta site)", "r²SCAN": 1.07, "PBEsol": 0.97, "RPBE": 0.95, "optB86b-vdW": 0.97}, {"member": "Ta₄N₅ (Ta site)", "r²SCAN": 1.71, "PBEsol": 1.77, "RPBE": 1.67, "optB86b-vdW": 1.73}, {"member": "Ta₅N₆ (Ta site)", "note": "Its own record lists a doubt.", "r²SCAN": 1.17, "PBEsol": 1.57, "RPBE": 1.28, "optB86b-vdW": 1.44}, {"member": "ordered Ta₄N₃ (Ta site)", "note": "Its own record lists a doubt.", "r²SCAN": 1.13, "PBEsol": 0.97, "RPBE": 0.98, "optB86b-vdW": 0.99}, {"member": "ordered TiTaN₂ (Ta site)", "r²SCAN": 1.24, "PBEsol": 1.77, "RPBE": 1.43, "optB86b-vdW": 1.6}, {"member": "ordered TiTaN₂ (Ti site)", "r²SCAN": 3.03, "PBEsol": 3.44, "RPBE": 3.08, "optB86b-vdW": 3.3}, {"member": "ε-TaN (Ta site)", "note": "Its own record lists a doubt.", "r²SCAN": 1.79, "PBEsol": 1.66, "RPBE": 1.61, "optB86b-vdW": 1.66}, {"member": "θ-TaN (Ta site)", "r²SCAN": 1.52, "PBEsol": 1.35, "RPBE": 1.38, "optB86b-vdW": 1.38}, {"member": "NbO-type WN (W site)", "r²SCAN": 0.0, "PBEsol": -0.04, "RPBE": -0.02, "optB86b-vdW": -0.03}, {"member": "tetragonal W₂N (W site)", "note": "Its own record lists a doubt.", "r²SCAN": -0.4, "PBEsol": -0.36, "RPBE": -0.38, "optB86b-vdW": -0.36}], "agreement": {"margin": 0.05, "all methods": {"on_each_member's_sign": {"agree": 23, "disagree": 0, "too_close_to_tell": 1}, "on_each_pair's_order": {"agree": 234, "disagree": 18, "too_close_to_tell": 24}}, "PBEsol against r²SCAN": {"on_each_member's_sign": {"agree": 23, "disagree": 0, "too_close_to_tell": 1}, "on_each_pair's_order": {"agree": 234, "disagree": 18, "too_close_to_tell": 24}, "mean_difference": -0.0304, "mean_absolute_difference_as_percent_of_the_mean_size": 10.7, "mean_absolute_difference_in_changes_between_members_as_percent_of_their_mean_size": 23.1}, "RPBE against r²SCAN": {"on_each_member's_sign": {"agree": 23, "disagree": 0, "too_close_to_tell": 1}, "on_each_pair's_order": {"agree": 241, "disagree": 6, "too_close_to_tell": 29}, "mean_difference": -0.105, "mean_absolute_difference_as_percent_of_the_mean_size": 8.5, "mean_absolute_difference_in_changes_between_members_as_percent_of_their_mean_size": 13.8}, "optB86b-vdW against r²SCAN": {"on_each_member's_sign": {"agree": 23, "disagree": 0, "too_close_to_tell": 1}, "on_each_pair's_order": {"agree": 238, "disagree": 11, "too_close_to_tell": 27}, "mean_difference": -0.0429, "mean_absolute_difference_as_percent_of_the_mean_size": 8.3, "mean_absolute_difference_in_changes_between_members_as_percent_of_their_mean_size": 16.5}}}, {"quantity": "the migration barrier of the guest and a vacancy as a pair, along the easiest direction, in eV"}, {"quantity": "the activation energy at a fixed concentration of vacancies, in eV"}, {"quantity": "the binding energy of the lowest pair of the guest and a vacancy, positive where they attract, in eV"}]}